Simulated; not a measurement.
{"formula": "HgPaSnI6", "space_group": "P-31c", "property": "magnetic ground state among collinear orders", "method": {"name": "r²SCAN+rVV10", "program": "dft", "known_error": "On compounds of Ce, Yb and the actinides in our tests, it told rightly whether a magnet has a net moment or is an antiferromagnet in 29 of 41, and gave moments to 30 of 43 that have no magnetic order. Its competing phases and elements may have used any of our builds. Put on one zero, their energies agreed within 0.13 meV per atom in nine of ten, but about one magnetic run in fifty ended in another state."}, "notes": ["The moments are spins alone, and a site's is that within a sphere whose radius is about 0.4 of its atom's shortest bond.", "The values with spin–orbit coupling rest on a further run, with no atom moved and the spins started along c. All the others leave it out.", "Few compounds of Pa have been made, so a missing competing phase is likelier than usual.", "A partly filled 5f shell has several states in r²SCAN, and a calculation can end in one that is up to 0.1 eV per atom above the lowest, with another gap and another ranking of the magnetic orders.", "The moments on protactinium are the spins alone, without the orbital moment, which opposes the spin and is usually as large or larger. The real moments on protactinium, and their order, may be quite different, or they may vanish.", "r²SCAN puts the filled 5f levels of protactinium too high and the empty ones too low, so the real gap may be much wider than r²SCAN's, as it was by 1.5 to 2 eV in our tests of three dioxides.", "With spin–orbit coupling a gap in r²SCAN+rVV10 is usually too narrow, so it needn't be nearer the real one than the gap without."], "caution": "Some of these results are doubtful; see the notes after them.", "values": {"magnetic_order": "antiferromagnetic", "kind_of_order_is_decided_in_this_method": false, "net_moment_μB_per_formula_unit": 0.0, "site_moments_μB": {"Pa": [1.04, -1.04]}, "with_spin_orbit": {"sizes_of_spin_moments_μB": {"Pa": 0.96}}, "without_it_on_the_same_k_points": {"sizes_of_spin_moments_μB": {"Pa": 1.04}}, "list_of_orders": [{"order": "spins opposed in 2/3 of the Pa–Pa pairs at 7.98 Å and 1/3 at 8.89 Å", "energy_meV_per_magnetic_atom": -0.2}, {"order": "the ground state's order (spins opposed in none of the Pa–Pa pairs at 7.98 Å and all at 8.89 Å)", "energy_meV_per_magnetic_atom": -0.1}, {"order": "spins opposed in 2/3 of the Pa–Pa pairs at 7.98 Å and half at 8.89 Å", "energy_meV_per_magnetic_atom": -0.1}, {"order": "spins opposed in none of the Pa–Pa pairs at 7.98 Å and half at 8.89 Å", "energy_meV_per_magnetic_atom": -0.1}, {"order": "parallel spins", "energy_meV_per_magnetic_atom": 0}]}, "structure": {"cell": {"a": 7.975, "c": 15.198}, "sites": [["Hg", "2b", 0, 0, 0], ["Pa", "2c", "1/3", "2/3", 0.25], ["Sn", "2d", "2/3", "1/3", 0.25], ["I", "12i", 0.0108, 0.373, 0.1326]], "relaxed_in": "r²SCAN+rVV10", "starting_structure": "a calculated one from the Alexandria database"}, "ground_state": {"method": "r²SCAN+rVV10", "program": "dft", "energy_above_hull_meV_per_atom": 58}, "notes_on_the_results": {"notes": ["By their coarse meshes of k-points, the list's energies can be several meV off.", "The crystal's relaxation moved far from the starting structure.", "The crystal's strongest bonds, judged by their lengths, formed layers before its relaxation, and now form a three-dimensional network.", "The magnetic order is undecided, since the lowest states are too close to rank with confidence. One of them has a net moment of 1.0 μB per formula unit, and the values are for another. Spins are parallel out to 7.98 Å, and opposed in all of the Pa–Pa pairs at 8.89 Å and in all at 11.94 Å. The spins form alternating (001) layers, 7.6 Å apart. With its spins parallel, the net moment is 1.00 μB per formula unit, which counts the spin outside the spheres too. The spins lie 8.0 Å or more apart and hardly couple, so they would be paramagnetic at all but the lowest temperatures.", "This is the lowest state found from 12 collinear starts. The list's distances and energies, per Pa, are from rougher runs with fewer k-points, on the structure relaxed from parallel spins. With the full k-points, and relaxed only where that promised a gain, this state lies 0.1 meV per Pa below parallel spins. Relaxing this order promised next to no gain, so its structure is the one to which the parallel start relaxed. The list leaves out further states, from −0.1 up.", "The ground state's band edges weren't searched for again with spin–orbit coupling, so its gap with that may be too wide."]}}